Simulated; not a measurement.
{"step": "CH2CH* → C2H2* + H*", "face": "IrAl(110)", "about": "Part of a network of reactions for the thermal atomic layer deposition of IrAl on itself. The slab was cut from the crystal at rev-vdW-DF2's lattice (a = 3.006 Å), and is 6.5 Å thick, with its lowest 50% of atoms held and Al and Ir outermost. In rev-vdW-DF2 it had the lowest surface energy, by only 1 to 3%, of 8 endings of 5 low-index faces that aren't polar, each in its smallest cell, at chemical potentials midway between those of the film's equilibria with its two neighbouring solids. In rev-vdW-DF2's tests of this slab with Cl, CO and an adatom, a finer k-mesh than the energies' moved an energy of adsorption by up to 0.04 eV (2.2%), a wider cell (where the site was the same) by 0.02 eV (1.0%), and more held layers by 0.08 eV (4.1%), where the percentages are of those energies' mean size.", "method": "Plane-wave PAW DFT in our DFT code. rev-vdW-DF2 made the structures and vibrations, from starts that learned potentials proposed, and r²SCAN+rVV10, optB88-vdW and RPBE are single points on those structures. optB88-vdW is close kin to rev-vdW-DF2, so their agreement shows little, and RPBE has no dispersion, so it binds large fragments too weakly. A star marks what is adsorbed. Each fragment is alone in its cell on a clean face, where a film that grows is crowded and rough. Energies are electronic, with no zero-point energy unless they say so. The slab is Al32Ir32, with its lowest 32 atoms held, in a cell of 1.02 nm² by 22.5 Å, with a dipole correction. Its k-mesh is 2×2 shifted for structures and 3×3 for energies, which are extrapolated from a Gaussian smearing of 0.2 eV. Each energy had a search for lower electronic states. rev-vdW-DF2's also tested for a magnet, and the other methods have spin only where it found one. Wavenumbers are with the slab held still, so by the reduced mass the stretch of a bond to one of its atoms is too low, by up to about half where that atom is much the lighter. Reactants and products are each at their lowest found, and apart, from runs that aren't among those timed here. Atoms count as bonded within 1.22 times the sum of their covalent radii plus 0.1 Å, and hollows of different stacking aren't told apart.", "search": "The learned potential PET-MAD began 18 scans and 40 guesses with the bonds half made, and refined the lowest, which it also tried at 24 other places. Another learned potential climbed from 32 copies of the lowest tops. DFT tried 2 of the lowest paths, and a lower one may exist. Moves between sites and conformers are taken to be faster than the step. One calculator jumped between all these structures, which is the likely cause of any warning on its trajectory's energy.", "known_errors": ["Against 15 barriers of small molecules on Ru, Rh, Ir and NiAl, derived from measurements (three are those of functionals that match molecular beams, one of them RPBE), the mean absolute error was 0.41 eV (46% of the mean size) in rev-vdW-DF2, 0.50 (55%) in r²SCAN+rVV10, 0.35 (39%) in optB88-vdW and 0.16 (18%) in RPBE. On average rev-vdW-DF2 put the 7 from the gas 0.56 eV (77%) too low, the 5 splittings on the surface 0.29 eV (31%) too low and the 3 recombinations 0.28 eV (22%) too high. In rev-vdW-DF2, 29 differences between them of over 0.2 eV (0.87 on average) were 58% off, and 86% had the right sign. So rev-vdW-DF2 missed our pass mark (0.2 eV and 25%, with differences under 50% off and 85% right in sign). RPBE met it. Trends between faces are barely tested. No measured case had a halogen, a precursor or a large ligand, or was on Mo or a silicide.", "A random 162 steps were searched again on PET-MAD alone, about three times as hard and from another seed. In rev-vdW-DF2 its top was over 0.1 eV lower (about 14% of a typical barrier) in 24, and that much higher in 11. Only 10 of the lower ones were converged saddles that lead to the products, and those were at most 0.5 eV lower.", "As a test of the program alone, VASP made r²SCAN+rVV10 single points on the same structures for 1099 steps of smaller fragments without spin. Its barriers differed from our DFT code's by a mean 0.004 eV (0.6% of their mean size), and by at most 0.03."], "outcome": "The top is a saddle that was converged on DFT's forces, with a negative curvature along its mode. DFT relaxations from its two sides gave the structures before and after it. Those could stop at 0.05 eV/Å, so either may be a shelf and no true minimum.", "top_above_the_reactants_eV": {"rev-vdW-DF2": 0.52, "r²SCAN+rVV10": 0.51, "optB88-vdW": 0.55, "RPBE": 0.58, "range": "0.07 eV, 13% of their mean size (0.04 eV without RPBE)"}, "reaction_energy_eV": {"rev-vdW-DF2": -0.55, "r²SCAN+rVV10": -0.69, "optB88-vdW": -0.53, "RPBE": -0.45, "range": "0.24 eV, 43% of their mean size (0.16 eV without RPBE)", "signs": "agree"}, "rates": {"about": "By transition-state theory, at kT/h over the highest in free energy of the top and the two sides, with no tunnelling, diffusion or count of equivalent paths. Where two fragments meet, a constant is per site, and is to be multiplied by both coverages. The adsorbate's atoms vibrate harmonically on a rigid slab, with imaginary modes and those under 50 cm⁻¹ raised to that, which understates the entropy of what is loosely bound.", "°C": [200, 300, 400], "forward": {"rev-vdW-DF2_zero_point_change_to_the_top_eV": -0.13, "rev-vdW-DF2_prefactor_over_the_top_at_300_°C_per_s": "6.4e+12", "log10_rate_constant_per_s": {"rev-vdW-DF2": [8.6, 9.4, 9.9], "r²SCAN+rVV10": [8.7, 9.5, 10.0], "optB88-vdW": [8.2, 9.1, 9.7], "RPBE": [8.0, 8.9, 9.5], "range": [0.7, 0.6, 0.5], "range_without_RPBE": [0.5, 0.4, 0.3]}}, "backward": {"rev-vdW-DF2_zero_point_change_to_the_top_eV": -0.01, "rev-vdW-DF2_prefactor_over_the_top_at_300_°C_per_s": "3.2e+12", "log10_rate_constant_per_s": {"rev-vdW-DF2": [1.1, 3.1, 4.5], "r²SCAN+rVV10": [-0.2, 2.1, 3.6], "optB88-vdW": [1.0, 3.0, 4.4], "RPBE": [1.6, 3.5, 4.9], "range": [1.8, 1.4, 1.3], "range_without_RPBE": [1.3, 1.0, 0.9]}}}, "in_rev-vdW-DF2": {"apart": {"CH2CH*": "C to 1 Al and 2 Ir; C to 1 Ir", "C2H2*": "C to 2 Al and 1 Ir (×2)", "H*": "H to 1 Ir"}, "along_the_path": {"before": {"eV_against_the_top_on_the_structures_mesh": -0.05, "parting_C3–H5_Å": 1.18, "bonded": "C to 1 Al and 1 Ir (×2); H to 1 Ir"}, "top": {"eV_against_the_top_on_the_structures_mesh": 0.0, "parting_C3–H5_Å": 1.42, "bonded": "C to 1 Al and 1 Ir (×2); H to 1 Ir"}, "after": {"eV_against_the_top_on_the_structures_mesh": -0.42, "parting_C3–H5_Å": 2.33, "bonded": "C to 1 Al and 1 Ir (×2); H to 1 Ir"}}, "at_the_top": {"bonds_to_the_slab_Å": {"C1–Ir(s)": [2.05], "C1–Al(s)": [2.31], "C3–Ir(s)": [2.19], "C3–Al(s)": [2.27], "H5–Ir(s)": [1.69]}, "own_bonds_Å": {"C1–H2": 1.1, "C1–C3": 1.38, "C3–H4": 1.1}, "bader_charge_e": -0.62, "bader_charges_e": {"C1": -0.34, "H2": 0.05, "C3": -0.41, "H4": 0.06, "H5": 0.02}, "work_function_eV": {"clean": 5.22, "with_it": 4.77}, "d_band_centre_of_the_bonded_atoms_when_clean_eV": -1.69, "largest_move_of_a_slab_atom_Å": 0.14, "wavenumbers_cm-1": "677i 208 262 347 482 586 675 789 884 1062 1189 1322 1820 2993 3024", "structure_Å": "C1 0.00 0.00 1.61; H2 0.68 0.27 2.43; C3 -0.75 -1.16 1.69; H4 -0.69 -1.86 2.53; H5 -2.14 -0.99 1.51; Al(s) 0.73 -1.50 0.01; Ir(s) -0.29 1.02 -0.15; Ir(s) -1.96 -1.38 -0.13"}}, "run_times": ["a search for a fragment's poses with the learned potential PET-MAD (69 atoms): 208 s on 16 vCPUs (Intel Xeon).", "a search for a step's saddles with the learned potential PET-MAD (69 atoms): 557 s on 16 vCPUs (AMD EPYC).", "rev-vdW-DF2 search for a saddle and its ends in our DFT code, with the learned potential PET-MAD choosing the steps (69 atoms): 314 s on 16 vCPUs (AMD EPYC).", "rev-vdW-DF2 relaxation of a slab in our DFT code (64 atoms): 18 s on 16 vCPUs (AMD EPYC).", "rev-vdW-DF2 single point on a slab in our DFT code, with a search for lower electronic states, 3 runs (64 to 69 atoms): 18 to 173 s each on 16 vCPUs (AMD EPYC).", "r²SCAN+rVV10 single point on a slab in our DFT code, with a search for lower electronic states, 2 runs (64 to 69 atoms): 67 to 137 s each on 16 vCPUs (AMD EPYC).", "optB88-vdW single point on a slab in our DFT code, with a search for lower electronic states, 2 runs (64 to 69 atoms): 24 to 48 s each on 16 vCPUs (AMD EPYC, Intel Xeon).", "RPBE single point on a slab in our DFT code, with a search for lower electronic states, 2 runs (64 to 69 atoms): 18 to 40 s each on 16 vCPUs (AMD EPYC).", "searches for saddles and their ends with a learned potential, and not DFT (69 atoms): 5 s on one shared H100.", "rev-vdW-DF2 force constants of an adsorbate by finite differences in our DFT code (69 atoms): 414 s on 16 vCPUs (Intel Xeon)."]}